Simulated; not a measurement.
{"formula": "ScIn3S6", "space_group": "R3", "property": "band gap", "method": {"name": "HSE06, without phonons or spin–orbit coupling, but for the values that name the coupling", "program": "dft", "known_error": "In our tests on 150 semiconductors to which it gave 1 to 4 eV, HSE06 missed the measured gap by 0.3 eV on average, and was up to about 1 eV too narrow in ionic ones."}, "notes": ["HSE06's band edges were sought on its k-mesh, at points where the ground state's bands lie at or near their edges, and where its own levels pointed to a narrower gap. So a place that symmetry doesn't fix is usually taken from those bands, and is only rough.", "Coordinates of k are in the reciprocal axes of the conventional cell."], "structure": {"cell": {"a": 6.57, "c": 17.694}, "sites": [["Sc", "3a", 0, 0, 0], ["In", "3a", 0, 0, 0.2049], ["In", "3a", 0, 0, 0.4971], ["In", "3a", 0, 0, 0.7025], ["S", "9b", 0.0022, 0.701, 0.0978], ["S", "9b", 0.0077, 0.3085, 0.5984]], "relaxed_in": "r²SCAN", "starting_structure": "a calculated one from the Alexandria database"}, "values": {"band_gap_eV": 2.31, "gap_type": "indirect", "valence_top_at": "near k = (0.17, 0.12, 0.07)", "conduction_bottom_at": "Γ", "least_direct_gap_eV": 2.43, "least_direct_gap_at": "Γ", "band_gap_with_spin_orbit_eV": 2.3}, "ground_state": {"method": "r²SCAN", "program": "dft", "energy_above_hull_meV_per_atom": 38, "band_gap_eV": 1.89, "magnetic_order": "none"}, "notes_on_the_results": {"notes": ["At their nearest, the two edges' k-points lie 0.28 Å⁻¹ apart.", "The gap with spin–orbit coupling is HSE06's, less the 0.01 eV that the coupling takes from the gap in r²SCAN on this structure."]}, "run_times": {"this_property": ["HSE06 single point with band energies (10 atoms, 50 k-points, bands at 3 k-points): 20 s on 16 vCPUs (AMD EPYC).", "r²SCAN+SOC single point with band energies (10 atoms, 50 k-points, with a search for the band edges over many further k-points): 22 s on 16 vCPUs (AMD EPYC).", "Together these used 11 vCPU-minutes.", "Of these, the runs added for a study of the band edges with spin–orbit coupling (methods run: r²SCAN+SOC) used 5.9 vCPU-minutes.", "A calculation may also rest on runs that weren't added for it."]}}